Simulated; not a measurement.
{"fragment": "RuO4", "formula": "RuO4", "face": "CsCl-type RuSi(110)", "about": "Part of a network of reactions for the thermal atomic layer deposition of RuSi on itself. The slab was cut from the crystal at rev-vdW-DF2's lattice (a = 2.931 Å), and is 6.3 Å thick, with its lowest 50% of atoms held and Ru and Si outermost. In rev-vdW-DF2 it had the lowest surface energy of 8 endings of 5 low-index faces that aren't polar, each in its smallest cell, at chemical potentials midway between those of the film's equilibria with its two neighbouring solids. In rev-vdW-DF2's tests of this slab with Cl, CO and an adatom, a finer k-mesh than the energies' moved an energy of adsorption by up to 0.03 eV (1.5%), a wider cell (where the site was the same) by 0.02 eV (1.1%), and more held layers by 0.04 eV (2.2%), where the percentages are of those energies' mean size. The film is taken to be this form of the crystal, though it may grow in another, or be amorphous.", "method": "Plane-wave PAW DFT. rev-vdW-DF2 made the structures and vibrations, from starts that learned potentials proposed, and r²SCAN+rVV10, optB88-vdW and RPBE are single points on those structures. optB88-vdW is close kin to rev-vdW-DF2, so their agreement shows little, and RPBE has no dispersion, so it binds large fragments too weakly. A star marks what is adsorbed. Each fragment is alone in its cell on a clean face, where a film that grows is crowded and rough. Energies are electronic, with no zero-point energy unless they say so. The slab is Ru32Si32, with its lowest 32 atoms held, in a cell of 0.97 nm² by 22.5 Å, with a dipole correction. Its k-mesh is 2×2 shifted for structures and 3×3 for energies, which are extrapolated from a Gaussian smearing of 0.2 eV. Each energy had a search for lower electronic states. rev-vdW-DF2's also tested for a magnet, and the other methods have spin only where it found one. Free molecules and solids were relaxed in rev-vdW-DF2 too, in cells and meshes of their own, and each method has one cutoff for them and the slab. Atoms count as bonded within 1.22 times the sum of their covalent radii plus 0.1 Å, and hollows of different stacking aren't told apart. Wavenumbers are with the slab held still, so by the reduced mass the stretch of a bond to one of its atoms is too low, by up to about half where that atom is much the lighter.", "search": "The learned potential PET-MAD relaxed 112 starts, which were made by bringing the free molecule down onto the face, and as that could put its centre on the slab, 72 more that were docked. It then tried 96 changes to the lowest. Another learned potential relaxed 144 more starts. DFT relaxed 5 of the proposed structures.", "known_errors": ["Against 9 binding energies of H, O and small molecules on Ru, Rh and Ir, derived from measurements, the mean absolute error was 0.33 eV (29% of the mean size) in rev-vdW-DF2, 0.49 (43%) in r²SCAN+rVV10, 0.33 (29%) in optB88-vdW and 0.29 (25%) in RPBE. In rev-vdW-DF2, all of them were too strong. RPBE's error is mostly that of NH₃ and two alkanes, which it binds too weakly or not at all. In rev-vdW-DF2, 7 differences between them of over 0.2 eV (0.61 on average) were 25% off, and 100% had the right sign. So rev-vdW-DF2 missed our pass mark (0.2 eV and 25%, with differences under 50% off and 85% right in sign). Trends between faces are barely tested. No measured case had a halogen, a precursor or a large ligand, or was on Mo or a compound.", "In all 26 whole reactions that were checked against tabulated enthalpies (of metal halides, carbonyls and RuO₄), all four methods put the way from the gaseous precursor to the film too far uphill, by a mean 1.6 to 1.9 eV a molecule (47% to 57% of the mean size). Their spread doesn't show this error, and how it's shared among the steps is unknown.", "A random 75 early fragments were searched again, about three times as hard and from another seed. In rev-vdW-DF2 that found a state over 0.1 eV lower (3% of a mean formation energy) in 6 of them, by at most 0.8 eV. The larger ones among them had had about 50 to 65 starts on PET-MAD, where later ones have 112."], "first_starts_that_became_something_else_on_PET-MAD": {"RuO3* + O*": 2}, "adsorption_energy_eV": {"reaction": "RuO4(g) → RuO4*", "rev-vdW-DF2": -4.74, "r²SCAN+rVV10": -5.44, "optB88-vdW": -5.25, "RPBE": -3.15, "range": "2.29 eV, 49% of their mean size (0.70 eV without RPBE)", "signs": "agree"}, "formation_energy_eV": {"reaction": "Ru(solid) + 4 H2O(g) → RuO4* + 4 H2(g)", "rev-vdW-DF2": 1.66, "r²SCAN+rVV10": 1.75, "optB88-vdW": 0.84, "RPBE": 2.83, "range": "1.99 eV, 112% of their mean size (0.91 eV without RPBE)", "signs": "agree"}, "desorption": {"about": "Whole, by detailed balance with an ideal gas, assuming that every collision sticks with no barrier, on 15 sites a nm². It may react sooner. The adsorbate's atoms vibrate harmonically on a rigid slab, with imaginary modes and those under 50 cm⁻¹ raised to that, which understates the entropy of what is loosely bound.", "°C": [200, 300, 400], "rev-vdW-DF2_zero_point_change_on_adsorbing_eV": 0.01, "free_energy_of_adsorption_at_10_Pa_eV": {"rev-vdW-DF2": [-3.41, -3.13, -2.87], "r²SCAN+rVV10": [-4.1, -3.83, -3.56], "optB88-vdW": [-3.92, -3.64, -3.38], "RPBE": [-1.81, -1.54, -1.27]}, "log10_rate_constant_per_s": {"rev-vdW-DF2": [-32.5, -23.8, -17.7], "r²SCAN+rVV10": [-39.9, -29.9, -22.9], "optB88-vdW": [-37.9, -28.3, -21.6], "RPBE": [-15.5, -9.8, -5.8], "range": [24.4, 20.1, 17.1], "range_without_RPBE": [7.4, 6.1, 5.2]}}, "in_rev-vdW-DF2": {"bonded": "Ru to 1 Ru and 3 Si; O to 1 Si (×4)", "bonds_to_the_slab_Å": {"Ru1–Ru(s)": [2.37], "Ru1–Si(s)": [2.89, 2.9, 2.91], "O2–Si(s)": [1.67], "O3–Si(s)": [1.67], "O4–Si(s)": [1.66], "O5–Si(s)": [1.67]}, "own_bonds_Å": {"Ru1–O2": 1.98, "Ru1–O3": 1.99, "Ru1–O4": 1.98, "Ru1–O5": 2.08}, "bader_charge_e": -3.76, "bader_charges_e": {"Ru1": 1.28, "O2": -1.25, "O3": -1.24, "O4": -1.25, "O5": -1.3}, "work_function_eV": {"clean": 5.14, "with_it": 5.94}, "d_band_centre_of_the_bonded_atoms_when_clean_eV": -1.33, "moment_of_the_cell_μB": 0.79, "largest_move_of_a_slab_atom_Å": 0.61, "wavenumbers_cm-1": "102 119 129 205 218 265 285 388 448 468 480 600 604 617 626", "poses_and_their_eV_above_it_on_the_structures_mesh": [["Ru to 1 Ru and 3 Si; O to 1 Si (×4)", 0.0], ["Ru to 2 Ru and 2 Si; O to 1 Ru and 1 Si (×2); O to 1 Si (×2)", 0.02], ["Ru to 1 Ru and 2 Si; O to 1 Si (×4)", 0.09], ["Ru to 2 Ru and 1 Si; O to 1 Ru and 1 Si (×2); O to 2 Ru and 1 Si (×2)", 1.04]], "structure_Å": "Ru1 0.00 0.00 2.00; O2 0.59 -1.88 2.14; O3 -1.93 -0.47 2.11; O4 -0.50 1.91 2.12; O5 1.97 0.59 1.69; Si(s) -2.54 -0.15 0.60; Si(s) 0.83 -2.41 0.58; Si(s) -0.95 2.34 0.58; Ru(s) -0.16 -0.14 -0.36; Si(s) 2.70 -0.17 0.40"}, "run_times": ["a search for a fragment's poses with the learned potential PET-MAD (69 atoms): 802 s on 16 vCPUs (AMD EPYC).", "relaxations with a learned potential, and not DFT (69 atoms): 23 s on one shared H100.", "rev-vdW-DF2 relaxation of a slab, 6 runs (64 to 69 atoms): 22 to 302 s each on 16 vCPUs (AMD EPYC).", "rev-vdW-DF2 single point on a slab, with a search for lower electronic states, 4 runs (64 to 69 atoms): 13 to 260 s each on 16 vCPUs (AMD EPYC).", "r²SCAN+rVV10 single point on a slab, with a search for lower electronic states, 2 runs (64 to 69 atoms): 57 to 354 s each on 16 vCPUs (AMD EPYC).", "optB88-vdW single point on a slab, with a search for lower electronic states, 2 runs (64 to 69 atoms): 25 to 250 s each on 16 vCPUs (AMD EPYC).", "RPBE single point on a slab, with a search for lower electronic states, 2 runs (64 to 69 atoms): 15 to 156 s each on 16 vCPUs (AMD EPYC).", "rev-vdW-DF2 force constants of an adsorbate by finite differences in the DFT code (69 atoms): 695 s on 16 vCPUs (AMD EPYC)."]}